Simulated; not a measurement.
{"formula": "Ba2TaN3", "space_group": "Cmcm", "property": "refractive index and optical absorption", "method": {"name": "r²SCAN by independent particles, moved to HSE06's gap, without excitons, local fields, phonons or spin–orbit coupling", "program": "dft", "known_error": "In our tests on 54 crystals with direct gaps over 1.2 eV, it missed the refractive index measured below the gap by 3% on average, while Abbe numbers were about a quarter too high, and absorption near the edge was often only half the measured."}, "notes": ["The onsets share the error of HSE06's gap. In our tests on 150 semiconductors to which it gave 1 to 4 eV, HSE06 missed the measured gap by 0.3 eV on average, and was up to about 1 eV too narrow in ionic ones.", "The remaining notes are on the crystal's structure and ground state.", "One of its competing phases is an azide, and r²SCAN makes azides too stable beside N₂. So an azide can seem stable though the real one would release energy by giving off N₂.", "The gap in r²SCAN is typically 20 to 30% too narrow, by our tests."], "values": {"refractive_index_at_long_wavelengths": 2.35, "electronic_permittivity": 5.52, "refractive_index_at_589_nm": 2.5, "refractive_index_at_589_nm_by_polarisation": {"along a": 2.56, "along b": 2.5, "along c": 2.43}, "birefringence_at_long_wavelengths": 0.128, "birefringence_at_589_nm": 0.127, "abbe_number": null, "onset_of_direct_absorption_at_1_per_μm_eV": 2.97, "onset_above_band_gap_eV": 0.59, "onset_of_direct_absorption_at_10_per_μm_eV": 3.34, "direct_absorption_at_589_nm_per_μm": 0, "efficiency_of_an_ideal_solar_cell_0.5_μm_thick_by_direct_absorption_percent": 4.8}, "structure": {"cell": {"a": 12.112, "b": 6.783, "c": 6.166}, "sites": [["Ba", "8g", 0.154, 0.2842, 0.25], ["Ta", "4c", 0, 0.8219, 0.25], ["N", "4a", 0, 0, 0], ["N", "8g", 0.1348, 0.672, 0.25]], "relaxed_in": "r²SCAN", "starting_structure": "a guess, made by putting other elements into another crystal's structure, and relaxing or resizing it with learned potentials"}, "ground_state": {"method": "r²SCAN", "program": "dft", "energy_above_hull_meV_per_atom": 35, "magnetic_order": "none"}, "notes_on_the_results": {"notes": ["Every transition is moved up by 0.69 eV, which makes the least direct gap 2.44 eV, as in HSE06. The band gap in HSE06 is 2.39 eV, and without phonons nothing is absorbed between the two.", "The transition across r²SCAN's least direct gap, at Γ, is forbidden or nearly so: its Kane energy 2|p|²/m is under 0.01 eV. The first transition at that point whose mean Kane energy is 1 eV or more lies 0.55 eV higher.", "Direct absorption that is under 1 per μm, but can still matter in a thick piece, begins at the least direct gap of 2.44 eV.", "Some polarisation reaches 1 per μm at 2.90 eV, and at 3.02 eV all of them do, a spread of 0.11 eV. By axis, it is first reached at 2.90 eV along a, 3.02 eV along b and 2.99 eV along c.", "Up to 9 eV, the mean ε₂, smoothed by 0.1 eV, has peaks of 6.4 at 5.0 eV and 6.6 at 7.2 eV.", "The mean index rises by 0.1426 from 656 to 486 nm, for an Abbe number of 10.5, which doesn't count, since the crystal absorbs at or near those wavelengths.", "Sunlight (AM1.5G) offers 7.7 mA/cm² above the band gap of 2.39 eV, of which a film 500 nm thick on a mirror, with no reflection at its front, absorbs 2.5 by direct transitions. With only the radiative loss of a perfect absorber with that gap, a film's efficiency would be 4.8%.", "The remaining notes are on the crystal's structure and ground state.", "The crystal lies 35 meV per atom above another structure of this formula, one from the Materials Project in space group C2/c."]}, "run_times": {"this_property": ["HSE06 single point with band energies (12 atoms, 36 k-points, bands at 4 k-points): 15 s on 16 vCPUs (AMD EPYC).", "r²SCAN single point with independent-particle optics (12 atoms, 72 k-points, 36-point k-mesh for the optics, 127 bands, k·p interpolation between the k-points): 37 s on 4 vCPUs (AMD EPYC).", "r²SCAN single point with independent-particle optics (12 atoms, 72 k-points, 1 k-point for the optics, 50 empty bands): 12 s on 4 vCPUs (AMD EPYC).", "Together these used 7.3 vCPU-minutes."]}}